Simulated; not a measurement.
{"formula": "SrAu3Ge", "space_group": "P4/nmm", "property": "Mössbauer parameters", "of": {"nucleus": "197Au"}, "method": {"name": "r²SCAN", "program": "dft", "known_error": "Those of linear gold(I) were 11 to 38% too small, and those of square-planar gold(III) up to 1.9 mm/s off, most of all where the measured one is near zero."}, "notes": ["Spin–orbit coupling is left out, which can move the gradients at and beside Au. In our tests it moved some heavy elements' by next to nothing, and Bi's in Bi₂Se₃ by over half.", "The line was fitted to shifts from −1.47 to +2.45 mm/s, so one outside that range may be further off."], "structure": {"origin_choice": 2, "cell": {"a": 6.306, "c": 5.568}, "sites": [["Sr", "2a", 0.75, 0.25, 0], ["Au", "2c", 0.25, 0.25, 0.1756], ["Au", "4e", 0, 0, 0.5], ["Ge", "2c", 0.25, 0.25, 0.7309]], "relaxed_in": "r²SCAN", "starting_structure": "a measured one from the Crystallography Open Database"}, "values": {"sites": {"Au1": {"isomer_shift_mm_per_s": null, "quadrupole_splitting_mm_per_s": -1.85, "Vzz_1e21_V_per_m2": -17.4, "asymmetry": 0, "Vzz_axis": "along c (towards a neighbouring Ge)"}, "Au2": {"isomer_shift_mm_per_s": null, "quadrupole_splitting_mm_per_s": -2.27, "Vzz_1e21_V_per_m2": -20.8, "asymmetry": 0.43, "Vzz_axis": "towards a neighbouring Ge"}}}, "ground_state": {"method": "r²SCAN", "program": "dft", "energy_above_hull_meV_per_atom": 0, "magnetic_order": "none"}, "notes_on_the_results": {"notes": ["The parameters are for atoms at rest. Velocities are for the γ ray of 77.3 keV. The splitting has the sign of eQVzz, for the ground level's tabulated quadrupole moment Q of +547 mb (Stone, IAEA, INDC(NDS)-0833, 2021). A site's number counts its element's sites in the structure's order.", "At Au1 the isomer shift comes out as +3.92 mm/s.", "At Au2 the isomer shift comes out as +2.58 mm/s.", "By Löwdin's projections in the DFT code, Au1's d orbitals hold 9.68 electrons, and dxy + dx²−y² − (dxz + dyz)/2 − dz² is +0.07, with z along the axis of Vzz; Au2's d orbitals hold 9.68 electrons, and dxy + dx²−y² − (dxz + dyz)/2 − dz² is +0.11, with z along the axis of Vzz. These counts move charge from anions to cations, so they compare only between sites with like neighbours, and to about 0.03 electron. A positive imbalance makes Vzz more positive, but uneven p orbitals, which aren't counted, often outweigh it.", "The isomer shift is against a source in Pt, from the density at the nucleus by a straight line that is fitted to the measured shifts of 12 sites. It misses those by nearly a fifth of their range, so the shift isn't given as a value."]}, "run_times": {"this_property": ["r²SCAN single point with electric field gradients (10 atoms, 1,764 k-points): 1.7 min on 4 vCPUs (Intel Xeon).", "r²SCAN single point with electric field gradients on a coarser k-mesh as a check (10 atoms, 784 k-points): 76 s on 4 vCPUs (Intel Xeon).", "r²SCAN single point (10 atoms, 384 k-points): 23 s on 4 vCPUs (AMD EPYC).", "Together these used 13 vCPU-minutes."]}}